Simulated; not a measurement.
{"material": "amorphous Ta₁O₁.₅₂N₀.₆₅ on GaN", "family": "amorphous insulators on GaN and silicon carbide", "design": {"channel": "GaN", "host": "Ta", "guest": null, "share": 0.2, "nitrogen": 0.3}, "what": "one cell of amorphous Ta₁O₁.₅₂N₀.₆₅", "formula": "Ta31N21O46", "method": "Quenched from the melt with the learned potential PET-MAD, which also gave the vibrations, and relaxed with its cell in r²SCAN (our DFT code). The gap with vibrations is from one snapshot, so its difference from the gap at rest is noisy. A gap is at Γ. It passes over one filled level for every 20 anions, and up to as many empty ones that are spread over fewer than ten atoms. The optical permittivity is from r²SCAN in VASP.", "check_against_measurements": {"summary": "Barriers for holes were compared with 18 photoemission values from three groups, mostly of simple oxides on GaN. A change of insulator within one group's values was 0.63 eV off, against 1.03 eV for predicting no change, but among the metal oxides alone it was hardly better than predicting no change. Barriers for electrons failed the same check (1.6 eV off, no better than no change), and oxynitrides, the interface's own dipole and the other properties are unchecked.", "properties": {"barrier for holes": {"bar": "missed, with an error in a change of 0.63 eV, where 0.5 was allowed and predicting no change gives 1.03", "least_change_taken_as_resolved": "0.65 eV"}}, "failed": {"barrier for electrons": "an error in a change of 1.63 eV, against a bar of 0.50 and 1.60 for predicting no change"}}, "known_limit": "Against 12 measured cases on GaN and SiC, ten of this method's conduction edges were within about 0.8 eV, as often high as low. MgO's was about 3 eV too low, and that of an oxide of Al and Ti 1.5 eV too high. So a change in the barrier for electrons between insulators was no better than predicting none.", "caveats": ["By our own rule, a cell is partly crystallised if its cations' strongest Bragg peak is over half a perfect crystal's. Glassy ones have 0.15 to 0.4 of it, and some lie between.", "The hybrid's gaps of these glasses can miss those of real films by about 2 eV either way. Silica's is 9.9 eV against a measured 8.9 (Afanas'ev and Stesmans, 2000), and MgO's barriers on GaN are 2.3 eV for holes and 0.1 for electrons, against a measured 1.2 and 2.8 (Supardan and colleagues, 2019)."], "quench_ps": 14.4, "partly_crystallised": false, "density_g_cm3": 7.686, "optical_permittivity_zz": 5.241, "gap_ev": {"r2scan": 3.021, "hse06": 3.843, "dielectric_dependent_pbe0": 4.13, "dielectric_dependent_pbe0_with_vibrations": 3.85}, "cations": {"Ta": {"anions_around": 5.484, "median_bond_angstrom": 1.981}}, "largest_force_left_ev_angstrom": 0.033, "structure_from_learned_potential": {"lattice_angstrom": [[11.292, 0.0, 0.0], [0.0, 11.292, 0.0], [0.0, 0.0, 11.292]], "sites_fractional": [["Ta", 0.6989, 0.4376, 0.1357], ["O", 0.2712, 0.6245, 0.0265], ["N", 0.9275, 0.8488, 0.2351], ["O", 0.7621, 0.7294, 0.978], ["Ta", 0.2486, 0.1393, 0.6076], ["Ta", 0.4401, 0.7976, 0.3187], ["Ta", 0.1599, 0.4571, 0.4807], ["Ta", 0.4964, 0.7578, 0.8395], ["O", 0.8996, 0.6301, 0.7964], ["N", 0.3735, 0.108, 0.1323], ["N", 0.6606, 0.2873, 0.7649], ["Ta", 0.6914, 0.653, 0.5091], ["N", 0.8107, 0.9198, 0.452], ["O", 0.3353, 0.7344, 0.443], ["N", 0.9082, 0.9296, 0.9709], ["Ta", 0.1343, 0.5818, 0.9398], ["Ta", 0.5715, 0.208, 0.642], ["O", 0.59, 0.8843, 0.8792], ["Ta", 0.9696, 0.1638, 0.0348], ["O", 0.3571, 0.3916, 0.1133], ["N", 0.3818, 0.7577, 0.6987], ["O", 0.4984, 0.2377, 0.9354], ["O", 0.7705, 0.6554, 0.3621], ["N", 0.465, 0.2502, 0.2942], ["O", 0.1023, 0.1088, 0.525], ["Ta", 0.391, 0.6454, 0.5695], ["O", 0.9938, 0.4767, 0.9291], ["N", 0.0155, 0.6111, 0.3301], ["Ta", 0.4497, 0.2518, 0.0963], ["Ta", 0.0676, 0.3236, 0.8404], ["Ta", 0.7344, 0.8969, 0.9749], ["O", 0.271, 0.9916, 0.6808], ["O", 0.0102, 0.6996, 0.011], ["O", 0.3581, 0.6756, 0.2195], ["Ta", 0.9251, 0.7363, 0.3805], ["Ta", 0.0451, 0.2173, 0.3283], ["O", 0.1893, 0.8323, 0.1174], ["Ta", 0.9107, 0.5464, 0.6582], ["O", 0.7334, 0.3802, 0.2973], ["N", 0.7149, 0.4755, 0.9309], ["Ta", 0.8028, 0.991, 0.2649], ["O", 0.1927, 0.2391, 0.7545], ["O", 0.1654, 0.6956, 0.8206], ["O", 0.7074, 0.9121, 0.1376], ["O", 0.5938, 0.6388, 0.7794], ["Ta", 0.2465, 0.8435, 0.7731], ["Ta", 0.3119, 0.3907, 0.7194], ["O", 0.3488, 0.1298, 0.4829], ["O", 0.0635, 0.0323, 0.0955], ["N", 0.9333, 0.0918, 0.3564], ["O", 0.5763, 0.7558, 0.3899], ["O", 0.833, 0.2696, 0.992], ["Ta", 0.9462, 0.9908, 0.8129], ["O", 0.964, 0.3923, 0.7196], ["Ta", 0.6287, 0.2481, 0.3236], ["Ta", 0.7359, 0.9355, 0.6147], ["N", 0.9809, 0.1502, 0.8548], ["N", 0.031, 0.3711, 0.3955], ["O", 0.8987, 0.0283, 0.64], ["O", 0.6561, 0.7879, 0.6045], ["N", 0.6273, 0.2714, 0.118], ["O", 0.4731, 0.6876, 0.9834], ["O", 0.5809, 0.5314, 0.1656], ["O", 0.4591, 0.8569, 0.1556], ["O", 0.0818, 0.909, 0.7783], ["Ta", 0.9925, 0.4736, 0.2318], ["N", 0.3374, 0.8644, 0.9079], ["Ta", 0.023, 0.8622, 0.0948], ["Ta", 0.3447, 0.7834, 0.0629], ["O", 0.4679, 0.4436, 0.7614], ["Ta", 0.6403, 0.4724, 0.7725], ["N", 0.6186, 0.0503, 0.6293], ["Ta", 0.3592, 0.1127, 0.2998], ["O", 0.617, 0.2717, 0.4945], ["O", 0.8474, 0.0938, 0.147], ["O", 0.0563, 0.5582, 0.5709], ["Ta", 0.8516, 0.5853, 0.9654], ["O", 0.8676, 0.6877, 0.5515], ["O", 0.1987, 0.1663, 0.2995], ["Ta", 0.6763, 0.2307, 0.9388], ["O", 0.6712, 0.0879, 0.3216], ["N", 0.8581, 0.5235, 0.1291], ["O", 0.0433, 0.8453, 0.463], ["N", 0.1221, 0.4994, 0.131], ["O", 0.7917, 0.9063, 0.7776], ["N", 0.2871, 0.5244, 0.6131], ["N", 0.7393, 0.5133, 0.6301], ["Ta", 0.9707, 0.9913, 0.4892], ["N", 0.2056, 0.4456, 0.8437], ["N", 0.2629, 0.489, 0.3524], ["Ta", 0.282, 0.5193, 0.1907], ["O", 0.537, 0.5756, 0.5303], ["O", 0.0939, 0.2745, 0.0009], ["O", 0.2234, 0.3221, 0.5626], ["O", 0.4059, 0.232, 0.6795], ["O", 0.4043, 0.9559, 0.3517], ["O", 0.9831, 0.28, 0.1884], ["O", 0.7014, 0.0722, 0.9357]]}, "structure_after_r2scan": {"lattice_angstrom": [[11.594, 0.261, -0.12], [0.261, 11.059, 0.092], [-0.12, 0.092, 11.196]], "sites_fractional": [["Ta", 0.7089, 0.4375, 0.1524], ["O", 0.2717, 0.6176, 0.0253], ["N", 0.9289, 0.8413, 0.2374], ["O", 0.7654, 0.7293, 0.9829], ["Ta", 0.2438, 0.1452, 0.604], ["Ta", 0.4458, 0.7838, 0.3246], ["Ta", 0.1497, 0.4774, 0.4724], ["Ta", 0.4822, 0.7708, 0.8431], ["O", 0.9033, 0.6421, 0.8021], ["N", 0.3797, 0.1032, 0.1303], ["N", 0.6545, 0.2956, 0.7636], ["Ta", 0.6968, 0.6526, 0.4979], ["N", 0.8156, 0.9191, 0.4516], ["O", 0.3759, 0.7153, 0.4621], ["N", 0.9064, 0.9257, 0.9663], ["Ta", 0.1324, 0.5784, 0.9419], ["Ta", 0.5599, 0.216, 0.6432], ["O", 0.5897, 0.8851, 0.8778], ["Ta", 0.9686, 0.1687, 0.042], ["O", 0.3575, 0.3862, 0.1078], ["N", 0.3644, 0.7592, 0.7027], ["O", 0.5084, 0.2405, 0.9402], ["O", 0.7896, 0.645, 0.3583], ["N", 0.4635, 0.2424, 0.2939], ["O", 0.0991, 0.1147, 0.5146], ["Ta", 0.4178, 0.6223, 0.6021], ["O", 0.9963, 0.4746, 0.9274], ["N", 0.0334, 0.5964, 0.3452], ["Ta", 0.4561, 0.2471, 0.1014], ["Ta", 0.0691, 0.3176, 0.8404], ["Ta", 0.7341, 0.8996, 0.9704], ["O", 0.262, 0.9945, 0.679], ["O", 0.0063, 0.6962, 0.017], ["O", 0.3555, 0.6684, 0.2246], ["Ta", 0.9346, 0.7274, 0.3846], ["Ta", 0.0555, 0.2042, 0.3432], ["O", 0.1835, 0.8269, 0.1124], ["Ta", 0.9151, 0.5524, 0.6667], ["O", 0.7241, 0.386, 0.3157], ["N", 0.7179, 0.4873, 0.9144], ["Ta", 0.8084, 0.9903, 0.2649], ["O", 0.1938, 0.2336, 0.7596], ["O", 0.1555, 0.707, 0.831], ["O", 0.7104, 0.922, 0.1332], ["O", 0.5558, 0.6427, 0.7504], ["Ta", 0.237, 0.8463, 0.7742], ["Ta", 0.3026, 0.3931, 0.7103], ["O", 0.3416, 0.1325, 0.4804], ["O", 0.0586, 0.0295, 0.0968], ["N", 0.9388, 0.0831, 0.3539], ["O", 0.5935, 0.7476, 0.3707], ["O", 0.8272, 0.281, 0.0045], ["Ta", 0.9383, 0.9974, 0.8089], ["O", 0.9634, 0.3888, 0.7184], ["Ta", 0.6237, 0.2498, 0.326], ["Ta", 0.7324, 0.9372, 0.6126], ["N", 0.9743, 0.1568, 0.8589], ["N", 0.0373, 0.3648, 0.4009], ["O", 0.8838, 0.0416, 0.6377], ["O", 0.6558, 0.7911, 0.5923], ["N", 0.6295, 0.2792, 0.1272], ["O", 0.4699, 0.6869, 0.9822], ["O", 0.598, 0.5471, 0.1589], ["O", 0.4475, 0.851, 0.1575], ["O", 0.0711, 0.921, 0.7586], ["Ta", 0.0039, 0.4634, 0.2293], ["N", 0.3335, 0.8701, 0.9086], ["Ta", 0.0181, 0.856, 0.0942], ["Ta", 0.3381, 0.7783, 0.0648], ["O", 0.4613, 0.4511, 0.7264], ["Ta", 0.6421, 0.4802, 0.7592], ["N", 0.6141, 0.0561, 0.6274], ["Ta", 0.3611, 0.1055, 0.2983], ["O", 0.6014, 0.2805, 0.4967], ["O", 0.848, 0.0986, 0.1485], ["O", 0.0571, 0.5685, 0.5878], ["Ta", 0.8525, 0.5815, 0.9642], ["O", 0.866, 0.6913, 0.5526], ["O", 0.2012, 0.1566, 0.2901], ["Ta", 0.6784, 0.2424, 0.9391], ["O", 0.6799, 0.091, 0.3288], ["N", 0.8663, 0.5135, 0.1315], ["O", 0.0422, 0.8374, 0.471], ["N", 0.1243, 0.4971, 0.1261], ["O", 0.7886, 0.9072, 0.7751], ["N", 0.2847, 0.5278, 0.5972], ["N", 0.7479, 0.5202, 0.6341], ["Ta", 0.9664, 0.9877, 0.4968], ["N", 0.2003, 0.4489, 0.8377], ["N", 0.2615, 0.4761, 0.3489], ["Ta", 0.2821, 0.5134, 0.1899], ["O", 0.5561, 0.5665, 0.5201], ["O", 0.0933, 0.2718, 0.0041], ["O", 0.2072, 0.3298, 0.5676], ["O", 0.3965, 0.23, 0.6786], ["O", 0.41, 0.9469, 0.3587], ["O", 0.9891, 0.2769, 0.1963], ["O", 0.7102, 0.0811, 0.9275]]}, "run_times": ["r²SCAN and HSE06 on the channel's crystal in our DFT code (4 atoms): 11 s on 16 vCPUs (Intel Xeon).", "melt, quench and vibrations of the glass with PET-MAD, 6 runs (98 atoms): 1,614 to 2,679 s each on 4 vCPUs (AMD EPYC).", "r²SCAN relaxation of the glass in our DFT code, 6 runs (98 atoms): 198 to 735 s each on 16 vCPUs (AMD EPYC, Intel Xeon).", "levels of the glass in our DFT code, once with HSE06 and twice with dielectric-dependent PBE0, 6 runs (98 atoms): 195 to 745 s each on 16 vCPUs (AMD EPYC, Intel Xeon).", "melt and quench of the insulator on the channel with PET-MAD, 10 runs (284 atoms): 784 to 1,603 s each on 16 vCPUs (AMD EPYC, Intel Xeon).", "r²SCAN relaxation of the stack in our DFT code, 10 runs (374 atoms): 345 to 766 s each on 16 vCPUs (AMD EPYC)."]}